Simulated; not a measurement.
{"material": "amorphous As₂₆Ge₂₀Se₅₄", "nominal_atomic_percent": {"As": 26.0, "Ge": 20.0, "Se": 54.0}, "how_its_cells_were_made": "A learned potential (a NEP) cooled 6 melts of about 100 atoms (starting temperature 1200 K) at 0.7 K/ps, under 0.3 GPa, and another, PET-MAD, annealed them. VASP, in r²SCAN+rVV10 without spin, then relaxed each glass's atoms and volume at 0 K. The melts were cooled under a load, which was chosen to bring six trial glasses near their measured densities. So fast a quench leaves more disorder than a real glass has, and the composition may really crystallise or unmix.", "cell": "Number 4 of 6. One cell's values scatter about the glass's.", "atoms_in_the_cell": {"As": 26, "Ge": 20, "Se": 54}, "structure": {"method": "A learned potential's quench, last relaxed in r²SCAN+rVV10 by our DFT code.", "cubic_cell_side_angstrom": 14.38, "positions_angstrom": {"As": [[13.74, 4.74, 4.04], [13.26, 0.65, 14.37], [9.42, 8.07, 7.82], [0.79, 12.14, 11.18], [11.08, 7.49, 4.58], [10.37, 11.31, 1.84], [10.04, 6.66, 0.54], [9.87, 13.76, 1.58], [9.61, 11.95, 8.78], [6.62, 12.74, 12.42], [9.13, 6.5, 5.8], [13.15, 9.23, 11.79], [0.23, 12.11, 3.14], [9.15, 10.97, 14.07], [7.58, 2.72, 4.73], [3.6, 12.33, 4.9], [13.51, 5.79, 13.48], [5.64, 12.17, 3.45], [8.13, 4.29, 11.9], [1.01, 11.64, 13.61], [10.59, 14.18, 9.33], [12.66, 13.53, 8.12], [6.44, 5.01, 0.4], [5.2, 0.18, 13.37], [6.24, 2.67, 1.36], [4.97, 9.66, 9.27]], "Ge": [[7.96, 1.92, 9.22], [2.03, 3.51, 2.07], [11.35, 9.27, 9.94], [7.44, 8.23, 5.33], [3.68, 8.57, 6.35], [4.61, 1.18, 11.13], [4.64, 11.36, 11.92], [2.8, 3.96, 12.75], [6.43, 0.56, 4.67], [7.01, 8.09, 1.7], [8.4, 5.27, 9.64], [0.41, 2.22, 6.62], [1.76, 2.96, 9.69], [3.7, 2.45, 5.13], [4.26, 6.09, 0.85], [14.29, 9.26, 5.58], [10.12, 5.52, 12.72], [10.94, 6.97, 10.87], [12.15, 13.06, 13.48], [0.01, 12.91, 5.49]], "Se": [[13.86, 2.43, 8.75], [7.58, 7.45, 9.29], [14.08, 3.88, 1.75], [2.27, 3.78, 6.48], [13.42, 6.82, 11.17], [4.8, 0.82, 6.4], [9.58, 10.69, 10.86], [7.83, 9.53, 3.34], [3.82, 11.79, 9.74], [7.1, 1.62, 13.74], [13.35, 10.11, 3.58], [3.21, 8.13, 8.63], [10.69, 5.4, 9.03], [9.87, 13.75, 13.53], [3.22, 2.58, 0.25], [7.43, 5.89, 2.41], [5.47, 3.85, 4.28], [8.41, 8.39, 14.07], [12.66, 7.69, 6.45], [12.35, 11.13, 0.5], [12.22, 13.87, 5.76], [7.04, 3.88, 8.28], [11.97, 0.44, 2.09], [11.43, 5.26, 3.6], [2.99, 5.55, 2.81], [1.84, 7.97, 4.99], [4.77, 10.66, 6.27], [2.2, 1.61, 3.47], [8.07, 9.92, 6.86], [2.92, 6.26, 13.28], [0.68, 3.47, 11.94], [1.5, 0.06, 6.51], [8.42, 2.67, 2.45], [1.01, 13.94, 0.1], [9.39, 0.95, 7.59], [5.37, 7.06, 5.55], [11.8, 11.22, 8.02], [6.3, 0.29, 9.61], [5.14, 9.07, 11.63], [0.52, 11.07, 6.99], [2.54, 0.58, 10.26], [6.93, 11.69, 0.23], [13.06, 2.65, 5.04], [5.4, 0.04, 2.58], [2.49, 11.24, 3.07], [7.42, 12.82, 4.99], [11.9, 4.04, 13.22], [12.23, 7.57, 0.21], [3.38, 11.72, 13.91], [12.71, 12.38, 11.29], [0.75, 9.82, 10.53], [4.74, 8.42, 1.18], [4.67, 3.59, 11.3], [9.39, 2.39, 11.08]]}}, "density": {"method": "The volume that VASP's r²SCAN+rVV10 gave after the learned potential's quench.", "known_error": "It was about 4% under the measured density in 32 chalcogenide glasses and films.", "g_per_cm3": 4.28}, "thermal_conductivity": {"method": "Calculated by the harmonic theory of Allen and Feldman, in r²SCAN+rVV10 without spin, by our plane-wave PAW DFT code. That relaxed the cell's atoms again at its volume, to 0.003 eV/Å, and found its force constants by perturbation theory, at 300 eV and Γ. They were interpolated to 4×4×4 wavevectors, with the long-ranged forces of the Born charges. A mode's diffusivity sums its couplings to the others by the heat flux, and we gave that sum's delta function a Gaussian's standard deviation of 0.41 meV, which is four spacings of the lower half of the modes. The modes have Bose–Einstein statistics, and the structure is frozen at every temperature. Anharmonicity, the long free paths of sound waves, any electrons' heat and a film's interfaces are left out.", "known_error": "It usually reads low, and it failed its check on changes. For about 35 chalcogenide glasses and films at room temperature, it gave a median of about 0.75 of the measured value, and 0.6 to 1.15 for eight in ten. Most bulk selenides read about 0.7, as did Ge₂Sb₂Te₅, the best-measured film, while one laboratory's films and two Te-rich glasses mostly read high. It followed the changes among bulk Ge–Ga–Se glasses, but among like tellurides it did worse than assuming none. Other temperatures are unchecked, and many such glasses soften or crystallise below 600 K.", "at_300_k_w_per_m_k": 0.149, "along_x_y_and_z_at_300_k_w_per_m_k": [0.157, 0.148, 0.141], "by_temperature_w_per_m_k": {"100 K": 0.132, "150 K": 0.142, "200 K": 0.146, "250 K": 0.148, "300 K": 0.149, "400 K": 0.15, "500 K": 0.151, "600 K": 0.151}}, "dielectric_response": {"method": "Perturbation theory in r²SCAN+rVV10 by our DFT code, on one shifted k-point, with the ions' part from the harmonic modes at Γ. One soft mode can dominate that part in a cell.", "known_error": "These weren't checked against measurements, and defect levels in a quenched cell's gap can inflate them. In 99 chalcogenide cells the electronic constant was a median 6% above that of a method in VASP, and the static one 9%.", "electronic_dielectric_constant": 7.76, "static_dielectric_constant": 12.0, "mean_born_charges_e": {"As": 1.01, "Ge": 2.15, "Se": -1.28}}, "run_times": ["r²SCAN+rVV10 relaxation, perturbation theory with a field and Allen–Feldman sums in our DFT code (100 atoms): 1,255 s on 16 vCPUs (AMD EPYC)."]}